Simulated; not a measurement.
{"material": "amorphous Zn₇₄Hf₁₅Sn₁₁ oxide", "family": "amorphous oxide semiconductors", "design": {"base": "Zn", "second": "Sn", "second_percent": 11, "third": "Hf", "third_percent": 15, "fourth": null, "fourth_percent": 0}, "nominal_atomic_percent": {"Hf": 6.64, "O": 55.75, "Sn": 4.87, "Zn": 32.74}, "method": "One cell of this glass, which learned potentials quenched from the melt and DFT then relaxed. One cell's values scatter about the glass's. Springs kept the hot anions from pairing. So fast a quench leaves more disorder than a real glass has, and the composition may really crystallise or unmix. VASP then calculated the cells in r²SCAN+rVV10 at one k-point, without spin. A cell counts as relaxed if no force is over 0.15 eV/Å. A learned potential proposes how the ions follow a strain or a field, and directions in which it slides are pinned. That can leave one cell's modulus a fifth too high. The moduli are Voigt's averages, an upper bound. Neighbours are counted within 1.32 times the cation's usual distance to its three nearest anions, and their means are over the cations. The mean bond length averages each kind of bond's median. The formation energy is from the elements' crystals and molecules, whose runs had their own cutoff and k-meshes, with no correction. The electrons' responses are plain r²SCAN's. ε∞ is from our DFT code, by perturbation theory on a 3×3×3 mesh, with the cells as VASP had relaxed them. The ions' part of κ is VASP's, with Born charges from a finite field at one k-point. The spectrum is VASP's, of independent electrons on a 3×3×3 mesh, with the empty bands raised by HSE06's shift. Tauc's line is fitted where α is 30,000 to 200,000 per cm, and no gap is given where it ends well below the cells' lowest transitions. The index is at 633 nm, from our DFT code's ε∞, with that spectrum's dispersion.", "check_against_measurements": {"summary": "Against measurements on dense films and bulk glasses of oxides and oxynitrides, this method's mean error, and its root-mean-square error in a change, were: density 1% low and 5% (45 cases); Young's modulus 18% low and 21% (29 cases); index 1% high and 3% (34 cases); dielectric constant κ 3% low and 37% (76 cases); Tauc gap 13% low and 23% (31 cases, and 1 with no value). Over amorphous materials of all sorts, they were 1% high and 2% for 50 bond lengths, and 1% high and 13% for 53 coordination numbers. No formation energy or thermal conductivity was compared. Those cases had ε∞ from VASP's finite field at one k-point, so the index and κ with our DFT code's ε∞ haven't been compared with measurements.", "properties": {"density": {"bar": "met", "least_change_taken_as_resolved": "12%"}, "Young's modulus": {"bar": "missed, with an error in a change of 21% (23% among films), against a bar of 11% and 64% for predicting no change", "least_change_taken_as_resolved": "26%"}, "refractive index": {"bar": "missed, with an error in a change of 4.1% among films, against a bar of 3.5% and 19% for predicting no change", "least_change_taken_as_resolved": "7%"}, "dielectric constant κ": {"bar": "missed, with an error in a change of 37% (45% among films), against a bar of 15% and 90% for predicting no change", "least_change_taken_as_resolved": "57%"}, "mean bond length": {"bar": "missed, with an error in a change of 2.7% among films, against a bar of 2% and 22% for predicting no change", "least_change_taken_as_resolved": "4%"}, "mean coordination number": {"bar": "missed, with an error in a change of 13% (15% among films), against a bar of 10% and 69% for predicting no change", "least_change_taken_as_resolved": "17%"}}}, "atoms_in_the_cell": {"Hf": 7, "O": 57, "Sn": 5, "Zn": 33}, "density_g_per_cm3": 6.39, "youngs_modulus_gpa": 95.135, "mean_coordination": 4.711, "mean_bond_length_angstrom": 2.015, "formation_energy_ev_per_atom": -2.006, "static_dielectric_constant": 15.459, "refractive_index": 2.064, "bulk_modulus_gpa": 90.552, "shear_modulus_gpa": 35.903, "electronic_dielectric_constant": 4.088, "hse06_gap_between_levels_at_gamma_ev": 2.926, "failures": [], "structure_from_the_learned_potential": {"cubic_cell_side_angstrom": 10.913, "positions_angstrom": {"Hf": [[3.472, 0.632, 10.512], [0.358, 1.912, 1.736], [0.451, 1.449, 8.68], [0.287, 7.93, 3.473], [10.31, 6.897, 0.439], [10.47, 1.877, 4.958], [8.307, 9.945, 1.813]], "O": [[2.364, 7.834, 8.286], [10.475, 10.595, 9.862], [8.961, 0.574, 5.519], [9.271, 5.321, 1.084], [0.63, 3.577, 5.11], [2.73, 5.288, 6.358], [3.28, 1.952, 3.497], [2.057, 0.207, 8.955], [10.893, 2.356, 10.679], [7.272, 0.529, 2.799], [0.84, 5.717, 10.377], [3.799, 9.389, 0.204], [4.719, 7.071, 6.171], [6.039, 4.412, 10.803], [7.292, 8.837, 3.124], [8.38, 3.563, 6.069], [1.118, 3.739, 2.156], [0.877, 3.328, 8.315], [0.671, 0.982, 3.65], [9.25, 7.499, 9.753], [3.686, 10.02, 6.502], [6.533, 1.53, 7.544], [0.673, 6.509, 2.108], [3.331, 6.625, 0.912], [1.849, 0.658, 1.05], [7.547, 9.963, 10.858], [1.608, 7.435, 4.922], [1.533, 9.268, 2.583], [9.297, 1.64, 8.514], [9.033, 4.641, 9.241], [3.646, 2.468, 9.969], [3.402, 4.99, 3.391], [6.065, 7.639, 0.63], [7.902, 2.431, 0.405], [10.652, 5.922, 7.055], [8.509, 9.596, 7.666], [6.273, 9.694, 5.911], [4.153, 7.809, 3.553], [9.841, 0.358, 1.498], [0.52, 9.261, 7.071], [6.662, 6.185, 3.587], [5.743, 8.203, 8.611], [6.116, 3.031, 2.518], [4.935, 1.027, 1.032], [9.72, 8.797, 4.474], [9.798, 8.475, 1.686], [5.905, 1.466, 4.942], [3.934, 5.723, 9.34], [5.779, 4.184, 7.771], [9.79, 6.114, 4.012], [5.425, 4.448, 5.207], [4.256, 10.387, 3.26], [7.916, 6.676, 6.608], [0.584, 1.102, 6.637], [4.991, 10.809, 9.268], [9.695, 2.76, 3.115], [1.032, 8.313, 10.671]], "Sn": [[5.675, 9.223, 10.335], [5.122, 1.296, 3.06], [6.322, 2.997, 6.193], [3.334, 6.417, 4.802], [2.423, 6.882, 10.04]], "Zn": [[7.283, 10.828, 4.701], [0.543, 9.951, 0.855], [9.795, 9.667, 6.146], [8.307, 7.36, 3.863], [5.47, 4.629, 3.276], [1.929, 10.623, 6.713], [2.217, 3.419, 3.965], [5.862, 7.625, 2.55], [4.803, 3.719, 9.317], [9.316, 5.346, 5.698], [6.41, 6.104, 5.568], [2.201, 5.32, 1.8], [0.981, 7.376, 6.814], [10.244, 4.719, 2.72], [7.985, 4.404, 10.898], [4.331, 5.453, 7.426], [7.067, 8.386, 7.143], [10.89, 4.136, 9.835], [5.278, 0.046, 7.307], [4.667, 9.363, 4.828], [9.088, 6.356, 8.236], [2.401, 0.17, 3.092], [1.001, 9.372, 8.998], [1.077, 4.433, 6.797], [8.685, 3.365, 7.947], [9.133, 1.215, 10.529], [5.155, 6.09, 0.002], [4.096, 8.391, 7.587], [8.148, 0.549, 7.386], [7.989, 2.339, 2.386], [3.288, 8.577, 1.894], [5.915, 2.564, 0.506], [9.003, 9.365, 9.5]]}}, "structure_relaxed_by_dft": {"cubic_cell_side_angstrom": 10.848, "positions_angstrom": {"Hf": [[3.433, 0.646, 10.451], [0.295, 1.913, 1.734], [0.342, 1.467, 8.663], [0.299, 7.851, 3.447], [10.296, 6.86, 0.393], [10.228, 1.944, 4.965], [8.244, 9.837, 1.817]], "O": [[2.372, 7.783, 8.212], [10.433, 10.53, 9.837], [8.828, 0.519, 5.449], [9.298, 5.243, 1.007], [0.497, 3.657, 5.129], [2.847, 5.078, 6.273], [3.23, 1.901, 3.549], [2.039, 0.309, 8.893], [10.71, 2.356, 10.639], [7.176, 0.498, 2.737], [0.888, 5.641, 10.298], [3.721, 9.352, 0.114], [4.715, 7.026, 6.135], [6.01, 4.5, 10.825], [7.295, 8.825, 3.306], [8.448, 3.387, 5.956], [1.115, 3.702, 2.174], [0.99, 3.29, 8.379], [0.581, 1.051, 3.671], [9.21, 7.398, 9.636], [3.611, 10.019, 6.447], [6.537, 1.617, 7.493], [0.72, 6.472, 2.058], [3.37, 6.606, 0.879], [1.823, 0.699, 1.033], [7.555, 9.986, 10.755], [1.627, 7.363, 4.907], [1.513, 9.234, 2.563], [9.142, 1.652, 8.496], [8.878, 4.606, 9.109], [3.918, 2.516, 10.068], [3.378, 4.926, 3.339], [6.08, 7.774, 0.703], [7.725, 2.41, 0.321], [10.665, 5.861, 7.046], [8.451, 9.516, 7.623], [6.169, 9.617, 5.939], [4.144, 7.719, 3.533], [9.731, 0.327, 1.532], [0.545, 9.261, 7.052], [6.684, 6.108, 3.525], [5.695, 8.147, 8.624], [5.979, 2.966, 2.476], [4.928, 0.834, 1.031], [9.728, 8.76, 4.481], [9.729, 8.387, 1.677], [5.82, 1.347, 4.925], [3.997, 5.703, 9.238], [6.026, 4.191, 7.686], [9.801, 6.085, 3.993], [5.4, 4.396, 5.131], [4.157, 10.251, 3.23], [7.932, 6.731, 6.398], [0.457, 1.159, 6.602], [4.951, 10.809, 9.149], [9.548, 2.776, 3.066], [1.042, 8.252, 10.59]], "Sn": [[5.653, 9.289, 10.277], [5.048, 1.213, 3.03], [6.381, 2.944, 5.984], [3.331, 6.326, 4.769], [2.449, 6.827, 9.955]], "Zn": [[7.232, 10.572, 4.606], [0.535, 9.902, 0.848], [9.771, 9.658, 6.131], [8.296, 7.335, 4.165], [5.423, 4.626, 3.164], [1.884, 10.692, 6.659], [2.15, 3.39, 3.975], [5.898, 7.619, 2.618], [4.921, 3.831, 9.24], [9.59, 5.046, 5.593], [6.409, 6.022, 5.501], [2.221, 5.263, 1.737], [0.948, 7.381, 6.775], [10.187, 4.708, 2.675], [7.926, 4.398, 0.006], [4.429, 5.436, 7.355], [6.998, 8.309, 7.145], [10.701, 4.139, 9.732], [5.245, 0.115, 7.195], [4.578, 9.267, 4.822], [9.006, 6.277, 8.075], [2.289, 0.169, 3.169], [1.067, 9.345, 8.951], [1.182, 4.365, 6.859], [8.036, 3.244, 8.124], [8.952, 1.129, 10.479], [5.201, 6.198, 0.021], [4.084, 8.407, 7.538], [8.097, 0.517, 7.329], [7.865, 2.308, 2.299], [3.306, 8.595, 1.89], [5.734, 2.532, 0.449], [9.002, 9.271, 9.433]]}}, "run_times": ["r²SCAN response to a field in our DFT code, 4 runs (99 to 102 atoms): 33 to 38 s each on one H100."]}